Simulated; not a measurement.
{"formula": "Na2FeInO4", "space_group": "P2/m", "property": "band gap", "method": {"name": "HSE06, without phonons or spin–orbit coupling", "program": "dft", "known_error": "In our tests on 44 magnetic insulators of 3d metals, HSE06 missed the measured gap, mostly an edge of absorption, by 0.7 eV on average, and was usually too wide."}, "notes": ["Whether the gap is direct is judged in the zone of the magnetic cell, which is twice as large as the crystal's primitive cell and folds its bands.", "Excitations within a partly filled d shell can absorb light far below this gap.", "HSE06 with spin–orbit coupling isn't set up here for magnets.", "Spin–orbit coupling, which is left out, may change this gap.", "The remaining notes are on the crystal's structure and ground state.", "r²SCAN+U can choose the wrong magnetic order, or give one to a crystal that really has none."], "caution": "The crystal's structure or ground state is in some doubt; see the notes after the results.", "structure": {"cell": {"a": 5.449, "b": 3.137, "c": 5.69, "beta": 108.66}, "sites": [["Na", "1a", 0, 0, 0], ["Na", "1e", 0.5, 0.5, 0], ["Fe", "1f", 0, 0.5, 0.5], ["In", "1g", 0.5, 0, 0.5], ["O", "2m", 0.2227, 0, 0.7061], ["O", "2n", 0.2488, 0.5, 0.2898]], "relaxed_in": "r²SCAN+U (U = 2.5 eV on Fe)", "starting_structure": "a calculated one from the Alexandria database"}, "values": {"band_gap_eV": 3.22, "gap_type": "indirect", "least_direct_gap_eV": 3.25, "band_gap_with_spin_orbit_eV": null, "sizes_of_the_largest_moments_within_atomic_spheres_μB": {"Fe": 4.09, "O": 0.2}}, "ground_state": {"method": "r²SCAN+U", "program": "dft", "energy_above_hull_meV_per_atom": 26, "band_gap_eV": 2.25, "magnetic_order": "antiferromagnetic"}, "notes_on_the_results": {"notes": ["The remaining notes are on the crystal's structure and ground state.", "In rougher runs, whose k-points may differ, another magnetic order lies only 3.0 meV per Fe above the one that is given, and has a gap in r²SCAN+U that is about 0.4 eV wider."]}, "run_times": {"this_property": ["HSE06 single point with band energies (16 atoms, 48 k-points, bands at 7 k-points, spin-polarised): 76 s on 16 vCPUs (Intel Xeon)."]}}